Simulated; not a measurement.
{"material": "amorphous SiO₂/largely crystalline HfO₂ with an oxide layer of 50% In and 50% Zr", "family": "dipole layers between amorphous silica and largely crystalline hafnia", "design": {"dopant": "Zr", "codopant": "In", "share": 50}, "added_cations_1e14_per_cm2": {"In": 3.63, "Zr": 3.63}, "method": "Learned potentials made this structure. NEP89 quenched the two films, and PET-MAD relaxed them, and then, with every mass set to 25 u, melted the middle of the stack at 5000 K, held it at 3200 K for 4.5 ps, cooled it to 1400 K in 9 ps and then to 100 K, and relaxed it. r²SCAN at 500 eV (PAW, Γ point, dipole correction) then relaxed it for up to 12 steps, towards 0.12 eV/Å. Atoms tagged 0 stayed where the potentials put them, and those tagged 2 moved as one body. The undoped stacks' and crystalline oxides' values were calculated beforehand in the DFT code, with the same PAW files. A threshold shift is the vacuum step of a blank, which is the same stack with a layer of HfO₂, less this stack's.", "check_against_measurements": "This method missed its check: for six elements, differences between mean shifts were 0.32 V off, where 0.25 was allowed and predicting no change gives 0.44. That supports a large change's direction, and not its size. The other quantities are unchecked. No measured shift was compared for In. No measured shift was compared for Zr.", "limits": "There is no silicon channel, gate metal or fixed charge, and the layer was put at the interface by hand. The potentials have no explicit long-range electrostatics. PET-MAD's energies favour large dipoles more than r²SCAN's do, so it probably exaggerates differences between layers. The slab's free faces can set its gap. The melt's height is fixed by an assumed volume for each oxide, which the added thickness mostly repeats.", "note": "This is one small glass. Its step scatters from glass to glass by 0.6 to 1.2 V, depending on the layer, so only the mean of many is a prediction. A state's shares are as the DFT code divides it among the atoms, and another division would give other shares.", "zero_of_the_shifts": "The blank only adds HfO₂ to HfO₂, which should shift nothing, yet its vacuum step lies 0.26 ± 0.05 V from that of the stack with no layer, for an unknown cause. So the zero of these shifts is unsure by about that much, and those from the blank were mostly more negative than the measured ones. This layer's mean shift is negative from the blank and positive from the stack with no layer, so the calculation doesn't show which way it moves a threshold.", "threshold_shift_of_all_cells_V": {"mean": -0.121, "standard_error": 0.066, "cells": 128, "mean_from_the_stack_with_no_layer": 0.144}, "r2SCAN": {"vacuum_step_hafnia_less_silica_eV": -0.642, "slab_gap_eV": 2.973, "highest_filled_state_shares": {"Si": 0.0, "O": 0.95, "Hf": 0.05, "Zr": 0.0, "In": 0.0}, "lowest_empty_state_shares": {"Si": 0.04, "O": 0.54, "Hf": 0.03, "Zr": 0.02, "In": 0.37}, "threshold_shift_V": -1.211, "largest_force_left_eV_per_angstrom": 0.065, "dopants": {"In": {"effective_coordination_number": 5.2, "oxygen_bond_angstrom": 2.147, "share_of_its_oxygens_on_Si": 0.44, "share_of_its_oxygens_on_Hf": 0.44}, "Zr": {"effective_coordination_number": 5.15, "oxygen_bond_angstrom": 2.07, "share_of_its_oxygens_on_Si": 0.39, "share_of_its_oxygens_on_Hf": 0.44}}, "Si_O_Si_bridges": 42, "oxygens_on_one_Si": 12, "O_O_bonds": 0}, "structure_from_the_learned_potentials": {"cell_angstrom": [10.5, 10.5, 29.0], "elements": "Si Si Si O O O O O Si O O O O O O O O O Si O Si O O O Si O O O O O Si O Si O O Si Si O Si Si Si O O O Si O O O Si O O Si O Si Si O O O O O O O O Si O O O Si Si O Si Si Hf O O Hf Hf O Hf O O O O O O Hf O Hf O Hf Hf O O Hf Hf O O O O Hf O O Hf O O O O Hf Hf Hf O Hf O O O O O Hf O O O O O Hf O Hf Hf O Hf O O O Hf O Hf O O O O O Hf O O O O O Zr O O O Zr O O O O O In In O O O In Zr O In Zr", "tags": "1010001100100101101101001010101101011000111101100110110100011001010110001221222122211212222212121222111211211122111121211121212211112222212111211111111111111111111111", "positions_angstrom": [[4.622, 8.903, 11.208], [5.356, 6.507, 5.877], [5.588, 1.533, 9.186], [4.18, 5.397, 5.716], [1.628, 4.806, 5.644], [1.114, 8.47, 7.811], [6.435, 0.282, 9.844], [7.116, 3.806, 13.274], [8.049, 5.33, 6.089], [6.78, 2.412, 8.542], [1.113, 7.037, 12.922], [6.089, 2.103, 6.025], [2.906, 4.525, 7.94], [4.662, 4.564, 17.947], [0.042, 10.028, 6.012], [9.904, 5.375, 11.724], [4.909, 4.955, 9.679], [6.75, 5.894, 5.283], [3.414, 5.498, 9.138], [3.925, 8.228, 12.497], [1.043, 8.726, 6.219], [5.216, 8.069, 9.934], [2.514, 9.02, 5.659], [9.442, 9.755, 8.345], [0.657, 1.836, 9.509], [4.476, 9.098, 7.563], [3.732, 10.112, 10.639], [7.927, 3.803, 6.597], [3.992, 9.442, 14.872], [8.487, 1.21, 6.794], [9.636, 4.153, 10.653], [2.215, 1.553, 9.749], [0.017, 8.71, 8.969], [5.57, 5.943, 12.148], [3.513, 2.834, 6.003], [3.343, 1.182, 10.837], [0.451, 5.581, 12.978], [0.571, 7.324, 5.558], [4.574, 1.642, 6.376], [4.758, 7.742, 8.397], [7.077, 10.5, 11.3], [10.294, 1.047, 10.645], [8.764, 3.079, 11.448], [5.994, 9.466, 12.038], [0.358, 5.767, 5.997], [0.354, 3.399, 9.887], [0.55, 9.175, 10.419], [5.62, 6.753, 7.459], [9.351, 6.058, 8.523], [2.915, 5.561, 10.716], [8.812, 4.899, 9.496], [4.083, 9.208, 5.982], [4.682, 2.041, 10.431], [4.46, 5.096, 11.277], [9.804, 0.37, 7.216], [9.697, 7.372, 9.341], [4.896, 7.964, 5.258], [0.142, 5.61, 7.618], [4.504, 1.344, 7.981], [1.426, 4.321, 12.901], [7.181, 1.268, 12.304], [0.369, 1.413, 7.921], [4.37, 0.25, 5.558], [8.039, 2.561, 12.789], [9.456, 5.36, 5.262], [8.484, 9.736, 11.193], [3.315, 7.041, 8.563], [10.086, 10.101, 11.36], [10.122, 1.997, 15.242], [8.207, 6.273, 7.409], [3.06, 4.377, 6.317], [7.349, 2.369, 7.005], [7.542, 7.487, 16.648], [9.916, 5.212, 23.686], [6.419, 8.019, 23.741], [8.314, 10.265, 19.514], [1.17, 9.17, 23.31], [9.918, 10.462, 23.687], [8.167, 3.919, 23.315], [6.402, 2.344, 16.353], [1.168, 7.7, 21.92], [1.166, 5.176, 21.728], [2.917, 5.212, 23.682], [3.703, 6.928, 17.357], [9.722, 3.173, 16.369], [2.918, 1.336, 22.212], [1.623, 4.6, 17.736], [8.17, 9.169, 23.315], [6.415, 2.769, 23.742], [6.417, 1.333, 22.217], [1.167, 3.92, 23.31], [8.165, 2.448, 21.928], [6.511, 6.445, 20.206], [2.919, 6.586, 22.212], [8.213, 5.562, 19.412], [4.676, 10.425, 21.729], [4.646, 8.524, 19.089], [2.919, 8.022, 23.737], [4.673, 5.176, 21.73], [4.668, 3.92, 23.312], [3.033, 1.025, 20.081], [2.904, 6.289, 20.022], [1.191, 0.388, 19.477], [8.168, 7.699, 21.926], [5.746, 8.317, 16.221], [7.546, 7.624, 14.237], [8.167, 5.173, 21.732], [4.654, 10.428, 19.593], [0.471, 8.748, 17.241], [3.789, 8.918, 16.896], [4.67, 7.7, 21.924], [9.916, 1.334, 22.215], [1.923, 8.611, 15.825], [8.838, 5.92, 17.362], [7.054, 10.157, 14.884], [4.892, 0.155, 17.53], [8.167, 10.424, 21.732], [6.728, 0.45, 16.718], [6.417, 5.21, 23.689], [8.207, 1.093, 18.005], [7.646, 3.748, 18.664], [6.714, 5.322, 15.434], [1.166, 10.425, 21.728], [9.601, 2.598, 18.396], [9.921, 8.022, 23.738], [6.444, 4.166, 17.125], [4.672, 9.17, 23.313], [1.166, 2.449, 21.921], [1.03, 5.672, 19.473], [7.571, 9.096, 17.981], [6.445, 0.644, 20.0], [9.832, 6.636, 20.106], [6.419, 6.584, 22.216], [4.668, 2.45, 21.923], [9.917, 6.585, 22.214], [6.418, 10.46, 23.691], [2.919, 10.462, 23.68], [10.034, 4.24, 19.417], [2.916, 2.772, 23.736], [10.184, 9.498, 18.979], [4.764, 6.492, 19.147], [2.232, 9.676, 18.163], [9.918, 2.772, 23.739], [9.761, 1.247, 20.096], [9.088, 2.152, 13.951], [10.376, 9.932, 12.926], [5.567, 8.519, 14.134], [9.891, 5.44, 14.262], [0.867, 1.766, 18.177], [9.433, 8.24, 16.015], [2.583, 2.944, 13.605], [4.291, 6.709, 14.579], [9.896, 0.488, 15.798], [0.781, 6.99, 17.919], [6.568, 6.243, 17.924], [2.866, 1.44, 12.342], [9.052, 9.597, 14.434], [0.031, 5.358, 16.336], [1.142, 2.266, 14.784], [1.804, 5.963, 15.283], [3.791, 3.779, 15.124], [7.946, 5.686, 13.661], [2.556, 7.658, 14.147], [4.124, 3.909, 12.369], [5.217, 4.82, 13.959], [3.141, 5.138, 16.584]]}, "structure_after_r2SCAN": {"cell_angstrom": [10.5, 10.5, 29.0], "elements": "Si Si Si O O O O O Si O O O O O O O O O Si O Si O O O Si O O O O O Si O Si O O Si Si O Si Si Si O O O Si O O O Si O O Si O Si Si O O O O O O O O Si O O O Si Si O Si Si Hf O O Hf Hf O Hf O O O O O O Hf O Hf O Hf Hf O O Hf Hf O O O O Hf O O Hf O O O O Hf Hf Hf O Hf O O O O O Hf O O O O O Hf O Hf Hf O Hf O O O Hf O Hf O O O O O Hf O O O O O Zr O O O Zr O O O O O In In O O O In Zr O In Zr", "tags": "1010001100100101101101001010101101011000111101100110110100011001010110001221222122211212222212121222111211211122111121211121212211112222212111211111111111111111111111", "positions_angstrom": [[4.61, 8.846, 11.145], [5.356, 6.507, 5.877], [5.611, 1.495, 9.169], [4.18, 5.397, 5.716], [1.628, 4.806, 5.644], [1.114, 8.47, 7.811], [6.465, 0.219, 9.768], [7.052, 3.707, 13.068], [8.049, 5.33, 6.089], [6.78, 2.412, 8.542], [1.072, 6.851, 12.815], [6.089, 2.103, 6.025], [2.906, 4.525, 7.94], [4.732, 4.313, 17.792], [0.042, 10.028, 6.012], [9.733, 5.215, 11.732], [4.927, 4.921, 9.636], [6.75, 5.894, 5.283], [3.434, 5.495, 9.128], [3.915, 8.089, 12.368], [1.043, 8.726, 6.219], [5.266, 8.029, 9.9], [2.514, 9.02, 5.659], [9.442, 9.755, 8.345], [0.672, 1.822, 9.503], [4.476, 9.098, 7.563], [3.731, 10.058, 10.566], [7.927, 3.803, 6.597], [4.037, 9.23, 14.742], [8.487, 1.21, 6.794], [9.538, 4.06, 10.561], [2.235, 1.568, 9.748], [0.017, 8.71, 8.969], [5.666, 5.868, 12.096], [3.513, 2.834, 6.003], [3.368, 1.13, 10.807], [0.401, 5.402, 12.922], [0.571, 7.324, 5.558], [4.574, 1.642, 6.376], [4.758, 7.742, 8.397], [7.086, 10.398, 11.228], [10.324, 1.023, 10.645], [8.574, 2.945, 11.155], [5.991, 9.379, 11.954], [0.358, 5.767, 5.997], [0.322, 3.38, 9.846], [0.591, 9.164, 10.396], [5.62, 6.753, 7.459], [9.351, 6.058, 8.523], [2.966, 5.59, 10.705], [8.77, 4.889, 9.437], [4.083, 9.208, 5.982], [4.726, 1.973, 10.436], [4.503, 5.074, 11.242], [9.804, 0.37, 7.216], [9.7, 7.367, 9.349], [4.896, 7.964, 5.258], [0.142, 5.61, 7.618], [4.504, 1.344, 7.981], [1.321, 4.119, 12.706], [7.167, 1.138, 12.258], [0.369, 1.413, 7.921], [4.37, 0.25, 5.558], [7.986, 2.489, 12.585], [9.456, 5.36, 5.262], [8.516, 9.671, 11.136], [3.315, 7.041, 8.563], [10.112, 10.069, 11.338], [10.02, 1.938, 15.008], [8.207, 6.273, 7.409], [3.06, 4.377, 6.317], [7.349, 2.369, 7.005], [7.61, 7.257, 16.494], [10.011, 4.937, 23.496], [6.514, 7.744, 23.552], [8.385, 10.016, 19.337], [1.264, 8.895, 23.12], [10.013, 10.187, 23.497], [8.262, 3.644, 23.125], [6.487, 2.169, 16.127], [1.263, 7.425, 21.73], [1.261, 4.901, 21.538], [3.012, 4.937, 23.492], [3.767, 6.68, 17.206], [9.695, 3.058, 16.21], [3.013, 1.061, 22.022], [1.662, 4.236, 17.611], [8.265, 8.894, 23.125], [6.51, 2.494, 23.552], [6.512, 1.058, 22.027], [1.262, 3.645, 23.12], [8.26, 2.174, 21.738], [6.607, 6.204, 20.022], [3.014, 6.311, 22.022], [8.303, 5.305, 19.263], [4.771, 10.15, 21.539], [4.724, 8.297, 18.92], [3.014, 7.747, 23.547], [4.768, 4.901, 21.54], [4.763, 3.645, 23.122], [3.111, 0.776, 19.878], [2.989, 6.004, 19.841], [1.27, 0.134, 19.278], [8.263, 7.424, 21.736], [5.8, 8.031, 16.048], [7.637, 7.492, 14.061], [8.262, 4.898, 21.542], [4.754, 10.209, 19.406], [0.584, 8.378, 17.163], [3.889, 8.671, 16.743], [4.765, 7.425, 21.734], [10.01, 1.059, 22.025], [1.984, 8.332, 15.69], [8.924, 5.769, 17.259], [7.007, 9.933, 14.698], [5.015, -0.081, 17.345], [8.262, 10.149, 21.542], [6.834, 0.294, 16.51], [6.512, 4.935, 23.499], [8.245, 0.88, 17.883], [7.719, 3.53, 18.454], [6.822, 5.16, 15.275], [1.261, 10.15, 21.538], [9.666, 2.335, 18.208], [10.016, 7.746, 23.548], [6.516, 3.979, 16.951], [4.766, 8.895, 23.123], [1.26, 2.174, 21.731], [1.121, 5.314, 19.351], [7.626, 8.869, 17.814], [6.53, 0.424, 19.84], [9.953, 6.351, 19.921], [6.514, 6.308, 22.026], [4.763, 2.176, 21.733], [10.012, 6.31, 22.024], [6.513, 10.185, 23.501], [3.014, 10.188, 23.491], [10.081, 3.933, 19.3], [3.011, 2.497, 23.546], [10.258, 9.223, 18.818], [4.846, 6.268, 18.988], [2.297, 9.377, 18.01], [10.013, 2.496, 23.549], [9.857, 0.989, 19.904], [9.168, 2.288, 13.65], [10.404, 9.87, 12.89], [5.605, 8.325, 14.0], [9.854, 5.307, 14.199], [0.891, 1.435, 17.91], [9.523, 8.092, 15.907], [2.543, 2.852, 13.542], [4.316, 6.509, 14.414], [9.514, 0.502, 15.531], [0.921, 6.613, 17.755], [6.612, 6.012, 17.744], [2.917, 1.343, 12.325], [9.025, 9.361, 14.3], [0.07, 5.107, 16.202], [1.092, 2.105, 14.669], [1.86, 5.637, 15.103], [3.829, 3.562, 15.037], [7.953, 5.575, 13.382], [2.58, 7.424, 14.001], [4.088, 3.895, 12.305], [5.255, 4.641, 13.907], [3.163, 4.875, 16.513]]}, "run_times": ["melt and quench of 2 cells with the learned potential PET-MAD, 64 runs (166 atoms): 2,356 to 4,833 s each on 4 vCPUs (AMD EPYC, Intel Xeon).", "r²SCAN relaxation, 128 runs (166 atoms): 92 to 1,070 s each on 16 vCPUs (AMD EPYC, Intel Xeon).", "HSE06 single point, 4 runs (166 atoms): 469 to 972 s each on 16 vCPUs (AMD EPYC, Intel Xeon)."]}